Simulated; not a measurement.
{"formula": "Mg5Sn6", "space_group": "C2/m", "property": "plasma frequency and Fermi velocity", "method": {"name": "r²SCAN", "program": "The DFT code and BoltzTraP2 26.3.1", "known_error": "In our tests on 28 metals, its plasma frequencies missed the measured ones by 13% in the median and were mostly too high, most of all in the magnets Fe and FeSn, at 1.7 and 2.6 times the measured."}, "notes": ["BoltzTraP2 interpolated the bands from 14166 irreducible k-points. The sums over the Fermi surface are at 300 K, without spin–orbit coupling. The plasma frequency is Drude's, unscreened. All electrons are taken to have one mean free path λ, which isn't calculated. Correlations that make electrons heavier are left out.", "The remaining notes are on the crystal's structure and ground state.", "r²SCAN puts grey tin, the reference for Sn, about 0.1 eV per atom too far below white tin, the metal (against the real difference in Mehl et al., arXiv:2010.07168). So a metal's formation energy can be about 0.1 eV too high for each Sn atom, as our fit to measured intermetallics also finds, with a wide scatter. That changes its energy above the hull only where elemental Sn is a competing phase."], "caution": "The crystal's structure or ground state is in some doubt; see the notes after the results.", "values": {"plasma_frequency_eV": 6.51, "rms_fermi_velocity_1e5_m_per_s": 10.6, "resistivity_times_mean_free_path_1e-16_ohm_m2": 13.9, "lowest_plasma_frequency_eV": 2.43, "highest_plasma_frequency_eV": 7.9, "resistivity_times_mean_free_path_along_best_axis_1e-16_ohm_m2": 9.98, "resistivity_times_mean_free_path_along_worst_axis_1e-16_ohm_m2": 55.4}, "structure": {"cell": {"a": 9.352, "b": 10.171, "c": 5.923, "beta": 102.13}, "sites": [["Mg", "2a", 0, 0, 0], ["Mg", "4g", 0, 0.3314, 0], ["Mg", "4h", 0, 0.1696, 0.5], ["Sn", "4i", 0.2567, 0, 0.7373], ["Sn", "8j", 0.2461, 0.3396, 0.7418]], "relaxed_in": "r²SCAN", "starting_structure": "a calculated one from the Alexandria database"}, "ground_state": {"method": "r²SCAN", "program": "dft", "energy_above_hull_meV_per_atom": 136, "magnetic_order": "none"}, "notes_on_the_results": {"notes": ["The plasma frequency is 7.90 eV along c, 7.67 along b and 2.43 normal to the bc plane, with a root mean square of 6.51. On their own k-mesh, these sums have 0.36 states per eV and atom at the Fermi level.", "The resistivity times λ is 9.98 × 10⁻¹⁶ Ω m² along b, 10.2 along c and 55.4 normal to the bc plane, with a harmonic mean of 13.9.", "The remaining notes are on the crystal's structure and ground state.", "The crystal's relaxation moved far from the starting structure."]}, "run_times": {"this_property": ["r²SCAN single point with band energies, 18 runs (11 atoms, 196 k-points): from 14 s (bands at 88 k-points) to 2.2 min (bands at 1,793 k-points) on 16 vCPUs, summing to 19 min.", "BoltzTraP2, band interpolation and Boltzmann transport, 4 runs (11 atoms, 7 bands): from 11 s (88 irreducible k-points) to 30 s (1,793 irreducible k-points) on 4 vCPUs (Intel Xeon), summing to 71 s.", "BoltzTraP2, band interpolation and Boltzmann transport, 2 runs (11 atoms, 7 bands): 68 s (4,814 irreducible k-points) and 10 min (14,166 irreducible k-points) on 32 vCPUs (AMD EPYC).", "Together these used 11 vCPU-hours."]}}